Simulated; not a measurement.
{"formula": "RbK2PuBr6", "space_group": "P2_1/c", "property": "magnetic ground state among collinear orders", "method": {"name": "r²SCAN+U (U = 1 eV on Pu)", "program": "dft", "known_error": "Our tests don't give its error for the magnetic order of a compound of Np or Pu, and it can choose the wrong order, or give one to a crystal that really has none."}, "notes": ["The moments are spins alone, and a site's is that within a sphere whose radius is about 0.4 of its atom's shortest bond.", "The values with spin–orbit coupling rest on a further run, with no atom moved and the spins started along c. All the others leave it out. A small change in an actinide's spin doesn't show that the coupling matters little.", "The moments on plutonium are the spins alone, without the orbital moment, which opposes the spin and is usually as large or larger. The real moments on plutonium, and their order, may be quite different, or they may vanish. With five 5f electrons plutonium's real moment is about 1 μB at most, and with six it is zero, so a larger spin here doesn't mean a larger real moment.", "With spin–orbit coupling a gap in r²SCAN+U is usually too narrow, so it needn't be nearer the real one than the gap without."], "caution": "Some of these results are doubtful; see the notes after them.", "structure": {"cell": {"a": 7.879, "b": 8.643, "c": 14.196, "beta": 127.1}, "sites": [["Rb", "2a", 0, 0, 0], ["K", "4e", 0.2634, 0.08, 0.7329], ["Pu", "2d", 0.5, 0, 0.5], ["Br", "4e", 0.1204, 0.0805, 0.2701], ["Br", "4e", 0.2513, 0.6677, 0.0517], ["Br", "4e", 0.4361, 0.2231, 0.0932]], "relaxed_in": "r²SCAN+U (U = 1 eV on Pu)", "starting_structure": "a calculated one from the Alexandria database"}, "values": {"magnetic_order": "ferromagnetic", "kind_of_order_is_decided_in_this_method": false, "net_moment_μB_per_formula_unit": 5.0, "magnetisation_T": 0.15, "site_moments_μB": {"Pu": 4.81}, "with_spin_orbit": {"sizes_of_spin_moments_μB": {"Pu": 4.64}, "net_spin_moment_μB_per_formula_unit": 4.86}, "without_it_on_the_same_k_points": {"sizes_of_spin_moments_μB": {"Pu": 4.81}, "net_spin_moment_μB_per_formula_unit": 5.0}, "list_of_orders": [{"order": "spins opposed in none of the Pu–Pu pairs at 7.88 Å and half at 7.98 Å", "energy_meV_per_magnetic_atom": -1.0}, {"order": "spins opposed in all of the Pu–Pu pairs at 7.88 Å and half at 7.98 Å", "energy_meV_per_magnetic_atom": -1.0}, {"order": "spins opposed in all of the Pu–Pu pairs at 7.88 Å and none at 7.98 Å", "energy_meV_per_magnetic_atom": 0.0}, {"order": "parallel spins", "energy_meV_per_magnetic_atom": 0}]}, "ground_state": {"method": "r²SCAN+U", "program": "dft", "energy_above_hull_meV_per_atom": 25}, "notes_on_the_results": {"notes": ["By their coarse meshes of k-points, the list's energies can be several meV off.", "The magnetic order is undecided, since the lowest states are too close to rank with confidence. One of them has opposed spins and no net moment, and the values are for another.", "This is the lowest state found from six collinear starts. The list's distances and energies, per Pu, are from rougher runs with fewer k-points, on the structure relaxed from parallel spins. With the full k-points, and relaxed only where that promised a gain, the best other state lies within 0.1 meV per Pu of it. The list leaves out further states, from 0.0 up.", "The electrons with a U may settle in several states, and this is the lowest that a search found in this cell."]}}